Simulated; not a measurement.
{"formula": "Y2BiSb", "space_group": "R-3m", "property": "electron–phonon coupling and superconductivity", "method": {"name": "Harmonic phonons and their coupling to the electrons by linear response in PBEsol, with spin–orbit coupling, and then the isotropic Eliashberg equations, with an assumed μ* of 0.13, the conventional value (arXiv:cond-mat/9604124), which we take at the phonons' root mean square energy", "program": "dft", "known_error": "In our tests on 11 heavy superconductors it gave 0.4 to 3.4 times the measured transition temperatures, and typically 0.8 times."}, "notes": ["The mesh of phonons stands for a supercell 12 Å wide. The electrons' smearing of 0.4 eV, with which the phonons were calculated, can hide a weak charge-density wave. For the sums over the Fermi surface, the phonons and their coupling were interpolated onto a much denser mesh.", "With an eighth of the points on the mesh for the Fermi surface, λ comes out within 1%. The full mesh's density of states is within 3% of the converged one. The phonons' own mesh wasn't refined. At q = (0, 0, 1.5) and q = (0.5, 0, 0.5) in the reciprocal axes of the cell that is given, where a distortion would double the primitive cell, the phonons are merely interpolated, so an instability there could be missed.", "A transition temperature of zero means that none was found down to 0.1 K.", "It's in PBEsol since we don't run r²SCAN's linear response with spin–orbit coupling."], "caution": "Some of these results are doubtful; see the notes after them.", "values": {"electron_phonon_coupling_lambda": 0.13, "lambda_by_the_element_that_moves": {"Y": 0.06, "Bi": 0.03, "Sb": 0.03}, "three_lowest_branches_share_of_lambda_percent": 27, "most_strongly_coupled_share_of_the_zone_that_gives_half_of_lambda_percent": 27, "superconducting_temperature_K": 0.0, "superconducting_temperature_at_other_mu_star_K": {"0.10": 0, "0.16": 0}, "superconducting_temperature_anisotropic_K": 0.0, "sommerfeld_coefficient_with_phonon_enhancement_mJ_per_K2_per_mol_of_formula_units": 1.8, "states_of_both_spins_at_fermi_level_per_eV_per_atom": 0.17, "plasma_energy_eV": 2.7, "root_mean_square_fermi_speed_1e6_m_per_s": 0.69, "coupling_weighted_logarithmic_mean_phonon_energy_meV": 14, "coupling_weighted_root_mean_square_phonon_energy_meV": 16, "lambda_times_mean_square_phonon_energy_meV2": 33, "phonon_energy_below_which_half_of_lambda_lies_meV": 19, "highest_phonon_energy_meV": 22}, "structure": {"cell": {"a": 4.409, "c": 21.614}, "sites": [["Y", "6c", 0, 0, 0.2483], ["Bi", "3a", 0, 0, 0], ["Sb", "3b", 0, 0, 0.5]], "relaxed_in": "r²SCAN+rVV10", "starting_structure": "a calculated one from the Alexandria database"}, "ground_state": {"method": "r²SCAN+rVV10", "program": "dft", "energy_above_hull_meV_per_atom": 1, "magnetic_order": "none"}, "notes_on_the_results": {"notes": ["The values aren't for the structure given, but for the one to which it relaxes again in PBEsol without dispersion forces or spin–orbit coupling, where its volume is 2.9% smaller."]}, "run_times": {"this_property": ["PBEsol single point (4 atoms, 108 k-points): 2 s on 4 vCPUs (AMD EPYC).", "PBEsol relaxation (4 atoms, 338 k-points, 5 steps): 5 s on 4 vCPUs (AMD EPYC).", "PBEsol relaxation (4 atoms, 2,048 k-points, 4 steps): 6 s on 16 vCPUs (AMD EPYC).", "PBEsol+SOC DFPT electron–phonon coupling with its ground state, Boltzmann resistivity and Eliashberg equations (4 atoms, 432 k-points, 16-point q-mesh, 8,192-point fine k- and q-mesh): 9.4 min on 60 vCPUs (Intel Xeon).", "Together these used 9.5 vCPU-hours."]}}